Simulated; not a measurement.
{"formula": "LiScSiO4", "space_group": "Pnma", "property": "electric field gradients and quadrupole couplings", "method": {"name": "r²SCAN", "program": "dft", "known_error": "In our tests on 74 crystals, 83 quadrupole couplings of various elements lay typically 10% from the measured ones, and within 25% four times in five, though small ones can be far off."}, "notes": ["The gradients are for atoms at rest. Vzz is the tensor's principal value of largest size. A coupling is the size of eQVzz/h, for the isotope's tabulated quadrupole moment Q (Stone, IAEA, INDC(NDS)-0833, 2021). A site's number counts its element's sites in the structure's order.", "The remaining notes are on the crystal's structure and ground state.", "The gap in r²SCAN is typically 20 to 30% too narrow, by our tests."], "caution": "Some of these results are doubtful; see the notes after them.", "values": {"sites": {"Li": {"Vzz_1e21_V_per_m2": 0.103, "asymmetry": 0.85, "isotope": "7Li", "quadrupole_coupling_size_MHz": 0.1, "highest_NQR_line_MHz": 0.056}, "Sc": {"Vzz_1e21_V_per_m2": 3.52, "asymmetry": 0.51, "Vzz_axis": "at 80° to its shortest bond (to O)", "isotope": "45Sc", "quadrupole_coupling_size_MHz": 18.7, "highest_NQR_line_MHz": 3.91}, "Si": {"Vzz_1e21_V_per_m2": -2.56, "asymmetry": 0.86}, "O1": {"Vzz_1e21_V_per_m2": 4.4, "asymmetry": 0.3, "isotope": "17O", "quadrupole_coupling_size_MHz": 2.72, "highest_NQR_line_MHz": 0.804}, "O2": {"Vzz_1e21_V_per_m2": 4.59, "asymmetry": 0.45, "isotope": "17O", "quadrupole_coupling_size_MHz": 2.84, "highest_NQR_line_MHz": 0.821}, "O3": {"Vzz_1e21_V_per_m2": 3.6, "asymmetry": 0.46, "isotope": "17O", "quadrupole_coupling_size_MHz": 2.23, "highest_NQR_line_MHz": 0.644}}}, "structure": {"cell": {"a": 10.414, "b": 5.97, "c": 4.807}, "sites": [["Li", "4a", 0, 0, 0], ["Sc", "4c", 0.2256, 0.25, 0.4924], ["Si", "4c", 0.4094, 0.25, 0.9314], ["O", "4c", 0.0528, 0.25, 0.699], ["O", "4c", 0.4004, 0.25, 0.2646], ["O", "8d", 0.1679, 0.5393, 0.2824]], "relaxed_in": "r²SCAN", "starting_structure": "a measured one from the Crystallography Open Database"}, "ground_state": {"method": "r²SCAN", "program": "dft", "energy_above_hull_meV_per_atom": 0, "magnetic_order": "none"}, "notes_on_the_results": {"notes": ["Where the asymmetry is near 1, Vzz's sign and axis say little."]}, "run_times": {"this_property": ["r²SCAN single point with electric field gradients (28 atoms, 140 k-points): 7 s on 16 vCPUs (AMD EPYC)."]}}